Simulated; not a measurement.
{"formula": "VAlB4", "space_group": "P6/mmm", "property": "optical response and colour of a metal", "method": {"name": "r²SCAN", "program": "dft", "known_error": "In our tests on 21 metals, its reflectance near 633 nm missed the measured one by 4 percentage points in the median, but by 19 to 28 in copper, TiN and AuAl₂, and in an earlier test by 38 in VN."}, "notes": ["The spectrum is that of independent particles, without local fields or spin–orbit coupling. The free electrons' damping isn't calculated, but taken as 0.1 eV. The transitions between bands are smeared by 0.1 eV, and their lifetimes, which would smooth peaks and dips, are left out.", "A reflectance is a flat surface's at normal incidence, and the colour is that of its mirror reflection in daylight. They and ε are means over polarisations. The film is free-standing and has that mean ε, and the sunlight is AM1.5G. The sphere is far smaller than the wavelength, and a value for a range is a mean over photon energy.", "These are the figures of the magnetic order that is given, and can change much with that order. The plasma energy and colour can be far off if the moments are false.", "The lowest plasmon is taken as the first energy at which ε₁ rises through zero with an ε₂ under 2, or under 5 if that zero is sharp."], "caution": "The crystal's structure or ground state is in some doubt; see the notes after the results.", "values": {"unscreened_plasma_energy_of_free_electrons_eV": 4.21, "polarisation_of_plasmon_and_onset": "across c", "lowest_plasmon_eV": null, "interband_onset_eV": null, "reflectance_percent": {"450 nm": 48, "550 nm": 55, "633 nm": 53, "650 nm": 54}, "permittivity_at_633_nm": {"ε1": 3.4, "ε2": 22}, "interband_ε2": {"0.5 eV": 38, "0.75 eV": 38, "1 eV": 33, "1.25 eV": 28, "1.5 eV": 25, "2 eV": 22, "3 eV": 12, "5 eV": 7.5}, "colour_CIELAB": {"L*": 79, "a*": -3, "b*": 6, "C*": 7}, "sunlight_absorbed_by_an_opaque_piece_percent": 44, "daylight_through_a_10_nm_film_percent": 21, "width_of_hyperbolic_range_eV": null, "absorption_of_a_small_sphere_in_water_um2_per_um3": {"400 to 700 nm": 15, "700 to 1350 nm": 5.1}, "mean_interband_ε2_from_800_to_2500_nm": 32}, "structure": {"cell": {"a": 2.951, "c": 6.489}, "sites": [["V", "1a", 0, 0, 0], ["Al", "1b", 0, 0, 0.5], ["B", "4h", "1/3", "2/3", 0.2484]], "relaxed_in": "r²SCAN", "starting_structure": "a calculated one from the Open Quantum Materials Database"}, "ground_state": {"method": "r²SCAN", "program": "dft", "energy_above_hull_meV_per_atom": 39, "magnetic_order": "antiferromagnetic"}, "notes_on_the_results": {"notes": ["The free electrons' plasma energy is 4.21 eV (4.6 across c and 3.4 along c). The plasmon is given for light polarised across c, where the crystal conducts best. That polarisation's ε₁ first rises through zero at 1.14 eV, but with an ε₂ of 25 that is too damped to count as a plasmon. That polarisation has no plasmon up to 20 eV.", "Up to 8 eV, the mean ε₂ of the transitions between bands has a local peak of 11 at 6.1 eV. For light polarised across c, the ε₂ of the transitions between bands is already over 1 at 0.3 eV, the lowest energy that is looked at, so no onset is given.", "At 633 nm, by axis, ε is 1.2 + 20i across c and 7.6 + 26i along c. Depending on the polarisation, the reflectance runs from 51 to 55%, a contrast of 4 points.", "Between 0.5 and 5 eV, a small sphere of it in water absorbs with its most prominent peak at 4.80 eV, where its cross-section for each volume is 45 μm² per μm³ and ε is −0.47 + 8.1i for the polarisation that absorbs most. The sphere's plasmon needs ε₁ near −3.5 and a small ε₂.", "From 6.42 eV to 8 eV, the highest that is looked at, ε₁ is negative for one polarisation and positive for another, and that is the widest of several such stretches. But to count as hyperbolic it has to be larger in size than ε₂ in both, and no such range is 0.05 eV wide. Within that stretch it comes nearest at 7.40 eV, where ε is 2.4 + 6.6i across c and −3.4 + 8.9i along c.", "The order of its spins splits polarisations that the structure makes alike, so its contrast between polarisations and any hyperbolic range may owe something to that order, and aren't given as values.", "The remaining notes are on the crystal's structure and ground state.", "Another structure of this formula, one from Alexandria in space group Immm, lies 17 meV per atom below the crystal.", "Only some starts reach its moments, and DFT often gives such a metal moments that the real one lacks, so this one's may not be real."]}, "run_times": {"this_property": ["r²SCAN single point with independent-particle optics (12 atoms, 1,500 k-points, 75 bands, k·p interpolation between the k-points, spin-polarised): 74 s on 16 vCPUs (Intel Xeon)."]}}